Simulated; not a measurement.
{"formula": "Ba3SiSe5", "space_group": "Pnma", "property": "Bader charges", "method": {"name": "r²SCAN+rVV10, with Bader's analysis of the density", "program": "our DFT code", "known_error": "In our tests on over 100 crystals, our DFT code's and VASP's mean charges of an element differed by 0.01 e in the median, and by about 0.3 e at most, in perchlorates, where our DFT code's match a calculation with all the electrons."}, "notes": ["Sites are numbered by element in the order of the structure's list, and are given only where an element's atoms differ by 0.05 e or more.", "A Bader charge is not an oxidation state: in a salt it's usually smaller, and in an alloy it also counts how the atoms share the space.", "Our own script averages the atoms' charges, and gives any maximum of the density on a bond between two like atoms of a non-metal or metalloid to those atoms.", "The remaining notes are on the crystal's structure and ground state.", "The gap in r²SCAN+rVV10 is typically 20 to 30% too narrow, by our tests."], "values": {"mean_charges_e": {"Ba": 1.47, "Si": 2.31, "Se": -1.34}, "charges_of_unlike_sites_e": {"Se1": -1.33, "Se2": -1.4, "Se3": -1.33, "Se4": -1.33}, "mean_basin_volumes_Å3": {"Ba": 27.4, "Si": 7.4, "Se": 36.4}}, "structure": {"cell": {"a": 12.406, "b": 9.864, "c": 8.888}, "sites": [["Ba", "4c", 0.02, 0.25, 0.1125], ["Ba", "8d", 0.1819, 0.017, 0.5742], ["Si", "4c", 0.3996, 0.25, 0.8066], ["Se", "4c", 0.219, 0.25, 0.8482], ["Se", "4c", 0.2647, 0.25, 0.3157], ["Se", "4c", 0.498, 0.25, 0.0189], ["Se", "8d", 0.0558, 0.561, 0.1809]], "relaxed_in": "r²SCAN+rVV10", "starting_structure": "a calculated one from the Open Quantum Materials Database"}, "ground_state": {"method": "r²SCAN+rVV10", "program": "our DFT code", "energy_above_hull_meV_per_atom": 0, "magnetic_order": "none"}, "run_times": {"this_property": ["Our DFT code, r²SCAN+rVV10 single point with Bader charges (36 atoms, 36 k-points): 76 s on 16 vCPUs (Intel Xeon)."]}}